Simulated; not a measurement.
{"formula": "Ag2SnGeS4", "space_group": "Pmn2_1", "property": "surface energy and band edges", "of": {"face": "(1 1 0)", "termination": "Sn, with S at 0.39 Å beneath it as cut"}, "method": {"name": "r²SCAN on a slab", "program": "dft"}, "notes": ["The cut parts a slightly buckled plane of atoms, and a face that ends in the whole plane can have very different values.", "The cut breaks 5.7 Ag–S (2.59 to 2.64 Å) and 2.8 Sn–S (2.79 Å) bonds per nm², for the two new faces together.", "The slab is bare and stoichiometric. A learned potential (PET-OMat) chose its cut and starting positions, from which r²SCAN relaxed it.", "The values leave out spin–orbit coupling.", "The remaining notes are on the crystal's structure and ground state.", "r²SCAN puts Cu's and Ag's filled d levels too high, so such a compound's gap is typically 0.6 to 1.1 eV too narrow, and can close."], "caution": "Some of these results are doubtful; see the notes after them.", "structure": {"cell": {"a": 9.177, "b": 6.549, "c": 6.229}, "sites": [["Ag", "4b", 0.2464, 0.2007, 0], ["Sn", "2a", 0, 0.7357, 0.0324], ["Ge", "2a", 0, 0.3385, 0.4964], ["S", "2a", 0, 0.347, 0.1324], ["S", "2a", 0, 0.663, 0.6123], ["S", "4b", 0.2037, 0.1863, 0.5945]], "relaxed_in": "r²SCAN", "starting_structure": "a calculated one from the Alexandria database", "slab": {"atoms": 32, "thickness_A": 10.7, "surface_cell": {"a": 6.23, "b": 11.27, "gamma": 90.0}}}, "values": {"surface_energy_J_per_m2": null, "ionisation_energy_eV": null, "electron_affinity_eV": null}, "ground_state": {"method": "r²SCAN", "program": "dft", "energy_above_hull_meV_per_atom": 11, "magnetic_order": "none"}, "notes_on_the_results": {"notes": ["More than 3.5 Å below the face, neighbouring atoms move 0.5 Å against each other as the slab relaxes, so it may no longer be a piece of this crystal. So its figures are unreliable, and none is given as a value."], "on_the_method": {"known_error": "None applies, since it gives no value."}}, "run_times": {"this_property": ["The learned potential PET-OMat, first guess at the structure, which DFT may not use (16 atoms): 13 s on 4 vCPUs (AMD EPYC).", "The learned potential PET-OMat, screening and relaxations of candidate slabs, 3 runs (at most 128 atoms): from 68 s (1 face) to 7.8 min (12 faces) on 16 vCPUs (AMD EPYC), summing to 11 min.", "r²SCAN relaxation in a fixed cell, 5 runs (cell with vacuum): from 23 s (32 atoms, 6 k-points, 6 steps) to 63 s (96 atoms, 3 k-points, 6 steps) on 16 vCPUs (AMD EPYC), summing to 3.0 min.", "r²SCAN single point, 5 runs (cell with vacuum): from 12 s (64 atoms, 2 k-points) to 96 s (96 atoms, 8 k-points) on 16 vCPUs, summing to 3.2 min.", "r²SCAN single point, 5 runs: from 16 s (16 atoms, 40 k-points) to 45 s (32 atoms, 12 k-points, cell with vacuum) on 4 vCPUs (AMD EPYC), summing to 2.0 min.", "r²SCAN single point with band energies, 2 runs (cell with vacuum): 48 s (48 atoms, 12 k-points, bands at 14 k-points) and 3.4 min (96 atoms, 8 k-points, bands at 10 k-points) on 16 vCPUs.", "r²SCAN single point with band energies (16 atoms, 24 k-points, bands at 1 k-point): 12 s on 4 vCPUs (AMD EPYC).", "HSE06 single point with band energies (16 atoms, 24 k-points, bands at 9 k-points): 30 s on 16 vCPUs (AMD EPYC).", "HSE06 single point, 2 runs (cell with vacuum): 40 s (32 atoms, 4 k-points) and 95 s (64 atoms, 2 k-points) on 16 vCPUs (AMD EPYC).", "Together these used 6.7 vCPU-hours.", "These runs were for 3 cuts of its faces together."]}}